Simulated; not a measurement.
{"formula": "NaAlO2", "space_group": "P4_12_12", "property": "infrared spectrum", "method": {"name": "r²SCAN, from the harmonic vibrations at Γ and the Born charges", "program": "dft", "known_error": "In our tests of r²SCAN on 200 measured infrared and Raman lines of 41 crystals, half of the frequencies were within 1.6% and nine in ten within 7%, soft ones worst, but no intensity was compared with a measurement."}, "notes": ["By symmetry, the optical modes are 5A1 + 7B1 + 5B2, seen in Raman spectra alone; 6A2, seen in infrared spectra alone; and 11E, seen in both Raman and infrared spectra.", "Only a few kinds of bond are examined in naming a mode's motion, so it may also stretch others.", "The lines are at their harmonic, transverse frequencies. Stability away from Γ wasn't calculated. Intensities are areas, averaged over directions and for a mole of the formula as it's written. A relative one has the largest as 100, and is null where symmetry forbids the line. Brackets give the direction of the field that is absorbed. Only the main shares of the kinetic energy are given.", "The remaining notes are on the crystal's structure and ground state.", "The gap in r²SCAN is typically 20 to 30% too narrow, by our tests."], "structure": {"cell": {"a": 5.308, "c": 7.055}, "sites": [["Na", "4a", 0.2069, 0.2069, 0], ["Al", "4a", 0.8092, 0.8092, 0], ["O", "8b", 0.1336, 0.7702, 0.9523]], "relaxed_in": "r²SCAN", "starting_structure": "a calculated one from the Materials Cloud three-dimensional crystals database, as copied in the data set Massive Atomic Diversity"}, "values": {"infrared_active_lines": 17, "strongest_line_cm-1": 821, "its_intensity_km_per_mol": 750, "total_intensity_km_per_mol": 1975, "highest_polar_longitudinal_frequency_cm-1": 930, "lines": [{"frequency_cm-1": 60, "symmetry": "B1", "relative_intensity": null, "raman_active": true, "kinetic_energy": "Na 71%, O 22%"}, {"frequency_cm-1": 145, "symmetry": "E (⊥ c)", "relative_intensity": 1, "raman_active": true, "kinetic_energy": "Na 53%, O 34%"}, {"frequency_cm-1": 149, "symmetry": "B1", "relative_intensity": null, "raman_active": true, "kinetic_energy": "O 80%, Na 20%"}, {"frequency_cm-1": 153, "symmetry": "E (⊥ c)", "relative_intensity": 11, "raman_active": true, "kinetic_energy": "Na 70%, O 23%"}, {"frequency_cm-1": 166, "symmetry": "A2 (∥ c)", "relative_intensity": 0, "raman_active": false, "kinetic_energy": "Na 97%"}, {"frequency_cm-1": 174, "symmetry": "B1", "relative_intensity": null, "raman_active": true, "kinetic_energy": "O 41%, Na 31%, Al 28%"}, {"frequency_cm-1": 196, "symmetry": "A1", "relative_intensity": null, "raman_active": true, "kinetic_energy": "Na 95%"}, {"frequency_cm-1": 209, "symmetry": "B2", "relative_intensity": null, "raman_active": true, "kinetic_energy": "Na 72%, O 18%"}, {"frequency_cm-1": 237, "symmetry": "E (⊥ c)", "relative_intensity": 10, "raman_active": true, "kinetic_energy": "Na 84%"}, {"frequency_cm-1": 256, "symmetry": "A2 (∥ c)", "relative_intensity": 0, "raman_active": false, "kinetic_energy": "O 47%, Al 30%, Na 23%"}, {"frequency_cm-1": 257, "symmetry": "A1", "relative_intensity": null, "raman_active": true, "kinetic_energy": "Al 54%, O 42%"}, {"frequency_cm-1": 268, "symmetry": "E (⊥ c)", "relative_intensity": 0, "raman_active": true, "kinetic_energy": "O 78%, Na 20%"}, {"frequency_cm-1": 269, "symmetry": "B2", "relative_intensity": null, "raman_active": true, "kinetic_energy": "O 72%, Na 21%"}, {"frequency_cm-1": 273, "symmetry": "B1", "relative_intensity": null, "raman_active": true, "kinetic_energy": "Na 72%"}, {"frequency_cm-1": 284, "symmetry": "A2 (∥ c)", "relative_intensity": 9, "raman_active": false, "kinetic_energy": "Na 49%, O 42%"}, {"frequency_cm-1": 310, "symmetry": "E (⊥ c)", "relative_intensity": 0, "raman_active": true, "kinetic_energy": "O 52%, Na 41%"}, {"frequency_cm-1": 347, "symmetry": "A1", "relative_intensity": null, "raman_active": true, "kinetic_energy": "O 93%"}, {"frequency_cm-1": 366, "symmetry": "E (⊥ c)", "relative_intensity": 5, "raman_active": true, "kinetic_energy": "O 70%, Al 28%"}, {"frequency_cm-1": 374, "symmetry": "B1", "relative_intensity": null, "raman_active": true, "kinetic_energy": "O 49%, Al 47%"}, {"frequency_cm-1": 439, "symmetry": "A1", "relative_intensity": null, "raman_active": true, "kinetic_energy": "O 88%"}, {"frequency_cm-1": 441, "symmetry": "B2", "relative_intensity": null, "raman_active": true, "kinetic_energy": "O 87%"}, {"frequency_cm-1": 452, "symmetry": "E (⊥ c)", "relative_intensity": 25, "raman_active": true, "kinetic_energy": "O 56%, Al 43%"}, {"frequency_cm-1": 465, "symmetry": "A2 (∥ c)", "relative_intensity": 9, "raman_active": false, "kinetic_energy": "O 67%, Al 30%"}, {"frequency_cm-1": 499, "symmetry": "E (⊥ c)", "relative_intensity": 24, "raman_active": true, "kinetic_energy": "Al 51%, O 49%"}, {"frequency_cm-1": 603, "symmetry": "B1", "relative_intensity": null, "raman_active": true, "kinetic_energy": "Al 79%, O 21%", "motion": "stretches Al–O"}, {"frequency_cm-1": 626, "symmetry": "B2", "relative_intensity": null, "raman_active": true, "kinetic_energy": "Al 76%, O 23%", "motion": "stretches Al–O"}, {"frequency_cm-1": 634, "symmetry": "A2 (∥ c)", "relative_intensity": 17, "raman_active": false, "kinetic_energy": "Al 68%, O 32%", "motion": "stretches Al–O"}, {"frequency_cm-1": 647, "symmetry": "E (⊥ c)", "relative_intensity": 0, "raman_active": true, "kinetic_energy": "Al 63%, O 37%", "motion": "stretches Al–O"}, {"frequency_cm-1": 814, "symmetry": "A2 (∥ c)", "relative_intensity": 50, "raman_active": false, "kinetic_energy": "O 72%, Al 28%", "motion": "stretches Al–O"}, {"frequency_cm-1": 817, "symmetry": "A1", "relative_intensity": null, "raman_active": true, "kinetic_energy": "O 74%, Al 26%", "motion": "stretches Al–O"}, {"frequency_cm-1": 821, "symmetry": "E (⊥ c)", "relative_intensity": 100, "raman_active": true, "kinetic_energy": "O 75%, Al 25%", "motion": "stretches Al–O"}, {"frequency_cm-1": 822, "symmetry": "B1", "relative_intensity": null, "raman_active": true, "kinetic_energy": "O 74%, Al 26%", "motion": "stretches Al–O"}, {"frequency_cm-1": 840, "symmetry": "B2", "relative_intensity": null, "raman_active": true, "kinetic_energy": "O 99%", "motion": "stretches Al–O"}, {"frequency_cm-1": 879, "symmetry": "E (⊥ c)", "relative_intensity": 2, "raman_active": true, "kinetic_energy": "O 77%, Al 23%", "motion": "stretches Al–O"}]}, "ground_state": {"method": "r²SCAN", "program": "dft", "energy_above_hull_meV_per_atom": 0, "magnetic_order": "none"}, "notes_on_the_results": {"notes": ["The Born charges, as means over directions and each element's atoms, are 1.04 for Na, 2.45 for Al and −1.74 for O. A line's dipole needn't follow from the mean Born charges, since their principal values run from −2.38 to −1.37 for O."]}, "run_times": {"this_property": ["r²SCAN DFPT Γ-point phonons, permittivity and Born charges with their ground state (16 atoms, 54 k-points, further k-points of its own for the field's response): 18 s on 16 vCPUs (AMD EPYC)."]}}